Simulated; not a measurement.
{"material": "amorphous Si₀.₉Mg₀.₁O₁.₉ on 4H-SiC", "family": "amorphous insulators on GaN and silicon carbide", "design": {"channel": "4H-SiC", "host": "Si", "guest": "Mg", "share": 0.1, "nitrogen": 0}, "what": "one periodic stack of amorphous Si₀.₉Mg₀.₁O₁.₉ and 4H-SiC(0001), with two interfaces", "formula": "Mg4C120H24O84Si154", "method": "Quenched from the melt with the learned potential PET-MAD, and partly relaxed in r²SCAN with the channel's inner planes held. The barriers use this stack's line-up, HSE06 edges for the channel, and dielectric-dependent PBE0 edges for the vibrating glass. The channel is two mirrored halves, whose backs are capped with hydrogen and face each other across a gap.", "check_against_measurements": {"summary": "Barriers for holes were compared with 18 photoemission values from three groups, mostly of simple oxides on GaN. A change of insulator within one group's values was 0.63 eV off, against 1.03 eV for predicting no change, but among the metal oxides alone it was hardly better than predicting no change. Barriers for electrons failed the same check (1.6 eV off, no better than no change), and oxynitrides, the interface's own dipole and the other properties are unchecked.", "properties": {"barrier for holes": {"bar": "missed, with an error in a change of 0.63 eV, where 0.5 was allowed and predicting no change gives 1.03", "least_change_taken_as_resolved": "0.65 eV"}}, "failed": {"barrier for electrons": "an error in a change of 1.63 eV, against a bar of 0.50 and 1.60 for predicting no change"}}, "known_limit": "Against 12 measured cases on GaN and SiC, ten of this method's conduction edges were within about 0.8 eV, as often high as low. MgO's was about 3 eV too low, and that of an oxide of Al and Ti 1.5 eV too high. So a change in the barrier for electrons between insulators was no better than predicting none.", "caveats": ["By our own rule, a cell is partly crystallised if its cations' strongest Bragg peak is over half a perfect crystal's. Glassy ones have 0.15 to 0.4 of it, and some lie between.", "The hybrid's gaps of these glasses can miss those of real films by about 2 eV either way. Silica's is 9.9 eV against a measured 8.9 (Afanas'ev and Stesmans, 2000), and MgO's barriers on GaN are 2.3 eV for holes and 0.1 for electrons, against a measured 1.2 and 2.8 (Supardan and colleagues, 2019)."], "against_photoemission": "This very pair wasn't compared. In the check's SiO₂ on 4H-SiC, the insulator's conduction edge over the channel's valence edge is 0.13 eV above one group's measured value, and the barrier for holes is 0.88 eV above one group's measured value. This design may miss by another amount.", "quench_ps": 13.8, "partly_crystallised": false, "strongest_bragg_peak_of_the_cations": 0.221, "barriers_ev": {"electrons": 2.364, "holes": 3.365}, "r2scan_gap_at_one_k_point_ev": 2.399, "largest_force_left_ev_angstrom": 0.038, "structure_from_learned_potential": {"lattice_angstrom": [[9.228, 5.328, 0.0], [-9.228, 5.328, 0.0], [0.0, 0.0, 45.501]], "sites_fractional": [["Si", 0.0009, 0.504, 0.6014], ["Si", 0.1629, 0.835, 0.6018], ["Si", 0.0016, 0.9995, 0.6001], ["Si", 0.1663, 0.3406, 0.6002], ["Si", 0.331, 0.6654, 0.6018], ["Si", 0.3368, 0.1679, 0.6018], ["Si", 0.493, 0.4939, 0.6031], ["Si", 0.6724, 0.8423, 0.6054], ["Si", 0.5007, 0.0, 0.6032], ["Si", 0.6698, 0.3337, 0.6039], ["Si", 0.8344, 0.6672, 0.602], ["Si", 0.8301, 0.1679, 0.6017], ["C", 0.1664, 0.6704, 0.5882], ["C", 0.3317, 0.9995, 0.589], ["C", 0.169, 0.1706, 0.5892], ["C", 0.3348, 0.5021, 0.587], ["C", 0.5024, 0.833, 0.59], ["C", 0.5022, 0.3338, 0.5888], ["C", 0.6643, 0.6677, 0.5919], ["C", 0.835, 0.003, 0.5887], ["C", 0.6654, 0.1666, 0.5882], ["C", 0.8339, 0.5017, 0.5887], ["C", 0.9986, 0.8325, 0.5867], ["C", 0.9962, 0.3346, 0.5878], ["Si", 0.1665, 0.6676, 0.5468], ["Si", 0.3331, 0.9999, 0.5471], ["Si", 0.1674, 0.1675, 0.5469], ["Si", 0.3342, 0.5006, 0.5464], ["Si", 0.5011, 0.8332, 0.5478], ["Si", 0.5006, 0.3333, 0.5472], ["Si", 0.6657, 0.6671, 0.5481], ["Si", 0.8328, 0.0002, 0.5469], ["Si", 0.6663, 0.1668, 0.5471], ["Si", 0.8334, 0.5002, 0.5471], ["Si", 0.9998, 0.8326, 0.5461], ["Si", 0.9987, 0.3334, 0.5465], ["C", 0.1667, 0.5, 0.5332], ["C", 0.3333, 0.8333, 0.5332], ["C", 0.1667, 1.0, 0.5332], ["C", 0.3333, 0.3333, 0.5332], ["C", 0.5, 0.6667, 0.5332], ["C", 0.5, 0.1667, 0.5332], ["C", 0.6667, 0.5, 0.5332], ["C", 0.8333, 0.8333, 0.5332], ["C", 0.6667, 1.0, 0.5332], ["C", 0.8333, 0.3333, 0.5332], ["C", 0.0, 0.6667, 0.5332], ["C", 0.0, 0.1667, 0.5332], ["Si", 0.1667, 0.5, 0.4916], ["Si", 0.3333, 0.8333, 0.4916], ["Si", 0.1667, 1.0, 0.4916], ["Si", 0.3333, 0.3333, 0.4916], ["Si", 0.5, 0.6667, 0.4916], ["Si", 0.5, 0.1667, 0.4916], ["Si", 0.6667, 0.5, 0.4916], ["Si", 0.8333, 0.8333, 0.4916], ["Si", 0.6667, 1.0, 0.4916], ["Si", 0.8333, 0.3333, 0.4916], ["Si", 0.0, 0.6667, 0.4916], ["Si", 0.0, 0.1667, 0.4916], ["C", 0.1667, 0.6667, 0.4777], ["C", 0.3333, 0.0, 0.4777], ["C", 0.1667, 0.1667, 0.4777], ["C", 0.3333, 0.5, 0.4777], ["C", 0.5, 0.8333, 0.4777], ["C", 0.5, 0.3333, 0.4777], ["C", 0.6667, 0.6667, 0.4777], ["C", 0.8333, 0.0, 0.4777], ["C", 0.6667, 0.1667, 0.4777], ["C", 0.8333, 0.5, 0.4777], ["C", 0.0, 0.8333, 0.4777], ["C", 0.0, 0.3333, 0.4777], ["Si", 0.1667, 0.6667, 0.4363], ["Si", 0.3333, 0.0, 0.4363], ["Si", 0.1667, 0.1667, 0.4363], ["Si", 0.3333, 0.5, 0.4363], ["Si", 0.5, 0.8333, 0.4363], ["Si", 0.5, 0.3333, 0.4363], ["Si", 0.6667, 0.6667, 0.4363], ["Si", 0.8333, 0.0, 0.4363], ["Si", 0.6667, 0.1667, 0.4363], ["Si", 0.8333, 0.5, 0.4363], ["Si", 0.0, 0.8333, 0.4363], ["Si", 0.0, 0.3333, 0.4363], ["C", 1.0, 0.5, 0.4226], ["C", 0.1667, 0.8333, 0.4226], ["C", 0.0, 0.0, 0.4226], ["C", 0.1667, 0.3333, 0.4226], ["C", 0.3333, 0.6667, 0.4226], ["C", 0.3333, 0.1667, 0.4226], ["C", 0.5, 0.5, 0.4226], ["C", 0.6667, 0.8333, 0.4226], ["C", 0.5, 1.0, 0.4226], ["C", 0.6667, 0.3333, 0.4226], ["C", 0.8333, 0.6667, 0.4226], ["C", 0.8333, 0.1667, 0.4226], ["Si", 1.0, 0.5, 0.3809], ["Si", 0.1667, 0.8333, 0.3809], ["Si", 0.0, 0.0, 0.3809], ["Si", 0.1667, 0.3333, 0.3809], ["Si", 0.3333, 0.6667, 0.3809], ["Si", 0.3333, 0.1667, 0.3809], ["Si", 0.5, 0.5, 0.3809], ["Si", 0.6667, 0.8333, 0.3809], ["Si", 0.5, 1.0, 0.3809], ["Si", 0.6667, 0.3333, 0.3809], ["Si", 0.8333, 0.6667, 0.3809], ["Si", 0.8333, 0.1667, 0.3809], ["C", 0.1667, 0.6667, 0.3671], ["C", 0.3333, 0.0, 0.3671], ["C", 0.1667, 0.1667, 0.3671], ["C", 0.3333, 0.5, 0.3671], ["C", 0.5, 0.8333, 0.3671], ["C", 0.5, 0.3333, 0.3671], ["C", 0.6667, 0.6667, 0.3671], ["C", 0.8333, 0.0, 0.3671], ["C", 0.6667, 0.1667, 0.3671], ["C", 0.8333, 0.5, 0.3671], ["C", 0.0, 0.8333, 0.3671], ["C", 0.0, 0.3333, 0.3671], ["H", 0.1667, 0.6667, 0.3436], ["H", 0.3333, 0.0, 0.3436], ["H", 0.1667, 0.1667, 0.3436], ["H", 0.3333, 0.5, 0.3436], ["H", 0.5, 0.8333, 0.3436], ["H", 0.5, 0.3333, 0.3436], ["H", 0.6667, 0.6667, 0.3436], ["H", 0.8333, 0.0, 0.3436], ["H", 0.6667, 0.1667, 0.3436], ["H", 0.8333, 0.5, 0.3436], ["H", 0.0, 0.8333, 0.3436], ["H", 0.0, 0.3333, 0.3436], ["Si", 0.9946, 0.4982, 0.9998], ["Si", 0.1689, 0.8338, 0.9963], ["Si", 0.0008, 0.0186, 0.9961], ["Si", 0.1825, 0.3454, 0.9991], ["Si", 0.3372, 0.6783, 0.0009], ["Si", 0.3375, 0.1665, 1.0], ["Si", 0.505, 0.5024, 0.0026], ["Si", 0.662, 0.832, 0.001], ["Si", 0.5023, 0.0043, 0.0021], ["Si", 0.665, 0.3348, 0.0013], ["Si", 0.8323, 0.6715, 0.9953], ["Si", 0.8295, 0.1685, 0.0014], ["C", 0.1639, 0.6675, 0.0128], ["C", 0.3308, 0.9977, 0.0139], ["C", 0.1714, 0.1724, 0.0122], ["C", 0.3397, 0.5106, 0.0145], ["C", 0.502, 0.8391, 0.0156], ["C", 0.4989, 0.333, 0.0154], ["C", 0.6716, 0.6702, 0.0138], ["C", 0.8317, 0.001, 0.0133], ["C", 0.6678, 0.1711, 0.0157], ["C", 0.8315, 0.5057, 0.0129], ["C", 0.0014, 0.842, 0.0083], ["C", 0.0054, 0.3351, 0.0125], ["Si", 0.166, 0.6671, 0.0548], ["Si", 0.332, 0.9989, 0.0552], ["Si", 0.1672, 0.1672, 0.0546], ["Si", 0.334, 0.5018, 0.0557], ["Si", 0.5004, 0.8343, 0.0562], ["Si", 0.4996, 0.3327, 0.056], ["Si", 0.6686, 0.6673, 0.0553], ["Si", 0.8334, 0.9999, 0.0551], ["Si", 0.6668, 0.1674, 0.0562], ["Si", 0.8328, 0.5018, 0.0548], ["Si", 0.0002, 0.8352, 0.0533], ["Si", 0.0015, 0.3339, 0.0548], ["C", 0.1667, 0.5, 0.0691], ["C", 0.3333, 0.8333, 0.0691], ["C", 0.1667, 1.0, 0.0691], ["C", 0.3333, 0.3333, 0.0691], ["C", 0.5, 0.6667, 0.0691], ["C", 0.5, 0.1667, 0.0691], ["C", 0.6667, 0.5, 0.0691], ["C", 0.8333, 0.8333, 0.0691], ["C", 0.6667, 1.0, 0.0691], ["C", 0.8333, 0.3333, 0.0691], ["C", 0.0, 0.6667, 0.0691], ["C", 0.0, 0.1667, 0.0691], ["Si", 0.1667, 0.5, 0.1107], ["Si", 0.3333, 0.8333, 0.1107], ["Si", 0.1667, 1.0, 0.1107], ["Si", 0.3333, 0.3333, 0.1107], ["Si", 0.5, 0.6667, 0.1107], ["Si", 0.5, 0.1667, 0.1107], ["Si", 0.6667, 0.5, 0.1107], ["Si", 0.8333, 0.8333, 0.1107], ["Si", 0.6667, 1.0, 0.1107], ["Si", 0.8333, 0.3333, 0.1107], ["Si", 0.0, 0.6667, 0.1107], ["Si", 0.0, 0.1667, 0.1107], ["C", 0.1667, 0.6667, 0.1245], ["C", 0.3333, 0.0, 0.1245], ["C", 0.1667, 0.1667, 0.1245], ["C", 0.3333, 0.5, 0.1245], ["C", 0.5, 0.8333, 0.1245], ["C", 0.5, 0.3333, 0.1245], ["C", 0.6667, 0.6667, 0.1245], ["C", 0.8333, 0.0, 0.1245], ["C", 0.6667, 0.1667, 0.1245], ["C", 0.8333, 0.5, 0.1245], ["C", 0.0, 0.8333, 0.1245], ["C", 0.0, 0.3333, 0.1245], ["Si", 0.1667, 0.6667, 0.166], ["Si", 0.3333, 0.0, 0.166], ["Si", 0.1667, 0.1667, 0.166], ["Si", 0.3333, 0.5, 0.166], ["Si", 0.5, 0.8333, 0.166], ["Si", 0.5, 0.3333, 0.166], ["Si", 0.6667, 0.6667, 0.166], ["Si", 0.8333, 0.0, 0.166], ["Si", 0.6667, 0.1667, 0.166], ["Si", 0.8333, 0.5, 0.166], ["Si", 0.0, 0.8333, 0.166], ["Si", 0.0, 0.3333, 0.166], ["C", 1.0, 0.5, 0.1797], ["C", 0.1667, 0.8333, 0.1797], ["C", 0.0, 0.0, 0.1797], ["C", 0.1667, 0.3333, 0.1797], ["C", 0.3333, 0.6667, 0.1797], ["C", 0.3333, 0.1667, 0.1797], ["C", 0.5, 0.5, 0.1797], ["C", 0.6667, 0.8333, 0.1797], ["C", 0.5, 1.0, 0.1797], ["C", 0.6667, 0.3333, 0.1797], ["C", 0.8333, 0.6667, 0.1797], ["C", 0.8333, 0.1667, 0.1797], ["Si", 1.0, 0.5, 0.2213], ["Si", 0.1667, 0.8333, 0.2213], ["Si", 0.0, 0.0, 0.2213], ["Si", 0.1667, 0.3333, 0.2213], ["Si", 0.3333, 0.6667, 0.2213], ["Si", 0.3333, 0.1667, 0.2213], ["Si", 0.5, 0.5, 0.2213], ["Si", 0.6667, 0.8333, 0.2213], ["Si", 0.5, 1.0, 0.2213], ["Si", 0.6667, 0.3333, 0.2213], ["Si", 0.8333, 0.6667, 0.2213], ["Si", 0.8333, 0.1667, 0.2213], ["C", 0.1667, 0.6667, 0.2352], ["C", 0.3333, 0.0, 0.2352], ["C", 0.1667, 0.1667, 0.2352], ["C", 0.3333, 0.5, 0.2352], ["C", 0.5, 0.8333, 0.2352], ["C", 0.5, 0.3333, 0.2352], ["C", 0.6667, 0.6667, 0.2352], ["C", 0.8333, 0.0, 0.2352], ["C", 0.6667, 0.1667, 0.2352], ["C", 0.8333, 0.5, 0.2352], ["C", 0.0, 0.8333, 0.2352], ["C", 0.0, 0.3333, 0.2352], ["H", 0.1667, 0.6667, 0.2587], ["H", 0.3333, 0.0, 0.2587], ["H", 0.1667, 0.1667, 0.2587], ["H", 0.3333, 0.5, 0.2587], ["H", 0.5, 0.8333, 0.2587], ["H", 0.5, 0.3333, 0.2587], ["H", 0.6667, 0.6667, 0.2587], ["H", 0.8333, 0.0, 0.2587], ["H", 0.6667, 0.1667, 0.2587], ["H", 0.8333, 0.5, 0.2587], ["H", 0.0, 0.8333, 0.2587], ["H", 0.0, 0.3333, 0.2587], ["O", 0.8197, 0.1632, 0.6388], ["O", 0.7682, 0.8675, 0.7235], ["O", 0.2753, 0.4001, 0.7679], ["Si", 0.1577, 0.4993, 0.6544], ["O", 0.7965, 0.6107, 0.8971], ["O", 0.0699, 0.6007, 0.9181], ["Si", 0.3845, 0.3153, 0.6596], ["Si", 0.5086, 0.1624, 0.9517], ["O", 0.8492, 0.4745, 0.756], ["Si", 0.1651, 0.6736, 0.7049], ["O", 0.962, 0.8399, 0.6868], ["O", 0.0204, 0.3267, 0.9304], ["Si", 0.9288, 0.1602, 0.9427], ["Si", 0.5521, 0.2546, 0.7073], ["O", 0.1804, 0.8215, 0.9605], ["O", 0.5188, 0.2729, 0.7412], ["O", 0.6691, 0.003, 0.814], ["Si", 0.4936, 0.755, 0.9437], ["Si", 0.3049, 0.4393, 0.8027], ["Si", 0.1805, 0.6518, 0.8168], ["O", 0.3463, 0.1702, 0.639], ["O", 0.4636, 0.4837, 0.8135], ["O", 0.0159, 0.5426, 0.803], ["Mg", 0.8777, 0.323, 0.8521], ["O", 0.9711, 0.7767, 0.8543], ["Si", 0.7175, 0.9224, 0.9034], ["O", 0.3869, 0.3483, 0.9191], ["O", 0.4722, 0.0815, 0.7002], ["O", 0.7056, 0.8823, 0.6418], ["O", 0.0485, 0.3102, 0.8587], ["O", 0.773, 0.6206, 0.7187], ["Si", 0.439, 0.3773, 0.8852], ["O", 0.2319, 0.7353, 0.737], ["Si", 0.7892, 0.0301, 0.6621], ["O", 0.2892, 0.2699, 0.8685], ["O", 0.8598, 0.6871, 0.638], ["O", 0.3558, 0.7137, 0.9656], ["O", 0.5054, 0.8773, 0.7267], ["O", 0.8033, 0.3688, 0.9146], ["O", 0.8653, 0.4913, 0.8536], ["O", 0.0927, 0.9668, 0.8089], ["O", 0.4972, 0.9969, 0.638], ["O", 0.1024, 0.2469, 0.7214], ["O", 0.6425, 0.31, 0.9659], ["O", 0.6975, 0.19, 0.8696], ["Si", 0.161, 0.1252, 0.7949], ["Si", 0.8346, 0.6149, 0.8619], ["Si", 0.5562, 0.6002, 0.84], ["O", 0.251, 0.5458, 0.8128], ["O", 0.5304, 0.1576, 0.9175], ["O", 0.2605, 0.846, 0.6921], ["Si", 0.5933, 0.9012, 0.8431], ["O", 0.4572, 0.9092, 0.856], ["Mg", 0.3505, 0.9922, 0.6609], ["O", 0.5055, 0.0201, 0.9663], ["O", 0.0146, 0.5052, 0.6382], ["O", 0.7335, 0.3552, 0.7039], ["O", 0.9981, 0.839, 0.7444], ["O", 0.1942, 0.2649, 0.8176], ["O", 0.4945, 0.3307, 0.6852], ["O", 0.7071, 0.036, 0.692], ["Si", 0.3737, 0.9114, 0.7216], ["Si", 0.8794, 0.8004, 0.7199], ["O", 0.1664, 0.3689, 0.635], ["O", 0.2353, 0.2706, 0.6761], ["Si", 0.9586, 0.4404, 0.9308], ["O", 0.3612, 0.1604, 0.9642], ["O", 0.7642, 0.8112, 0.9161], ["O", 0.8229, 0.6707, 0.9586], ["O", 0.2451, 0.9663, 0.8548], ["Mg", 0.8389, 0.3496, 0.6631], ["O", 0.9472, 0.0816, 0.6769], ["Si", 0.6567, 0.2675, 0.8942], ["O", 0.5104, 0.4936, 0.9672], ["Si", 0.8356, 0.5118, 0.7222], ["O", 0.82, 0.2701, 0.7968], ["O", 0.2991, 0.6395, 0.6367], ["O", 0.8463, 0.0774, 0.9135], ["O", 0.6872, 0.341, 0.6386], ["O", 0.9985, 0.0736, 0.9613], ["O", 0.2729, 0.8463, 0.9025], ["Si", 0.0768, 0.2379, 0.6867], ["O", 0.5483, 0.1248, 0.7841], ["O", 0.814, 0.1626, 0.9659], ["O", 0.3323, 0.9934, 0.7477], ["O", 0.7107, 0.9271, 0.8681], ["O", 0.0023, 0.977, 0.6356], ["Si", 0.6904, 0.1075, 0.787], ["O", 0.6339, 0.8109, 0.9657], ["Si", 0.9888, 0.8356, 0.6524], ["Si", 0.4346, 0.1456, 0.7653], ["O", 0.0441, 0.0542, 0.8566], ["O", 0.0262, 0.3792, 0.7587], ["O", 0.9635, 0.4831, 0.9652], ["O", 0.7147, 0.6222, 0.8403], ["O", 0.5578, 0.8731, 0.9174], ["O", 0.2231, 0.5873, 0.6861], ["O", 0.2433, 0.7944, 0.798], ["Si", 0.1133, 0.2941, 0.7545], ["O", 0.0544, 0.1399, 0.7719], ["O", 0.5428, 0.7392, 0.831], ["O", 0.4231, 0.5983, 0.9276], ["O", 0.2294, 0.3681, 0.9639], ["O", 0.1926, 0.6914, 0.8516], ["Si", 0.8487, 0.7268, 0.9237], ["O", 0.1449, 0.8463, 0.6394], ["O", 0.4602, 0.4581, 0.6388], ["O", 0.7306, 0.0642, 0.7546], ["O", 0.571, 0.3477, 0.8801], ["O", 0.9888, 0.5823, 0.704], ["O", 0.0259, 0.3527, 0.677], ["Mg", 0.1452, 0.8258, 0.7669], ["Si", 0.9285, 0.4199, 0.7793], ["Si", 0.1345, 0.2293, 0.8555], ["O", 0.4824, 0.5354, 0.8716], ["Si", 0.3785, 0.4477, 0.9443], ["O", 0.0232, 0.8257, 0.9196], ["Si", 0.0865, 0.9354, 0.8455], ["Si", 0.293, 0.8513, 0.8668], ["O", 0.3214, 0.1717, 0.7833], ["Si", 0.1395, 0.7723, 0.9259], ["Si", 0.6826, 0.9596, 0.7249]]}, "structure_after_r2scan": {"lattice_angstrom": [[9.228, 5.328, 0.0], [-9.228, 5.328, 0.0], [0.0, 0.0, 45.501]], "sites_fractional": [["Si", 0.0006, 0.5011, 0.6015], ["Si", 0.1627, 0.8325, 0.6016], ["Si", 0.0011, 0.9965, 0.6003], ["Si", 0.1659, 0.337, 0.6002], ["Si", 0.3304, 0.6627, 0.602], ["Si", 0.3358, 0.1654, 0.6018], ["Si", 0.4927, 0.4909, 0.6034], ["Si", 0.6714, 0.8387, 0.6052], ["Si", 0.5, 0.9976, 0.6033], ["Si", 0.6697, 0.3314, 0.6039], ["Si", 0.8338, 0.6645, 0.602], ["Si", 0.8294, 0.1643, 0.6016], ["C", 0.1661, 0.6681, 0.5883], ["C", 0.3314, 0.9976, 0.589], ["C", 0.1681, 0.1676, 0.5892], ["C", 0.3346, 0.4997, 0.5873], ["C", 0.5014, 0.8306, 0.5901], ["C", 0.5018, 0.3314, 0.5889], ["C", 0.6636, 0.6648, 0.592], ["C", 0.8348, 0.0003, 0.5887], ["C", 0.665, 0.1642, 0.5883], ["C", 0.8338, 0.4996, 0.5887], ["C", 0.9982, 0.8302, 0.5867], ["C", 0.996, 0.3318, 0.588], ["Si", 0.1663, 0.6673, 0.5468], ["Si", 0.3331, 0.9995, 0.5471], ["Si", 0.1672, 0.1671, 0.547], ["Si", 0.3343, 0.5003, 0.5466], ["Si", 0.5008, 0.8326, 0.5478], ["Si", 0.5006, 0.3329, 0.5473], ["Si", 0.6653, 0.6663, 0.5481], ["Si", 0.8329, 0.9998, 0.547], ["Si", 0.6662, 0.1663, 0.5472], ["Si", 0.8335, 0.4998, 0.5471], ["Si", 0.9998, 0.8322, 0.5461], ["Si", 0.9985, 0.3328, 0.5466], ["C", 0.1667, 0.5, 0.5332], ["C", 0.3333, 0.8333, 0.5332], ["C", 0.1667, 1.0, 0.5332], ["C", 0.3333, 0.3333, 0.5332], ["C", 0.5, 0.6667, 0.5332], ["C", 0.5, 0.1667, 0.5332], ["C", 0.6667, 0.5, 0.5332], ["C", 0.8333, 0.8333, 0.5332], ["C", 0.6667, 1.0, 0.5332], ["C", 0.8333, 0.3333, 0.5332], ["C", 0.0, 0.6667, 0.5332], ["C", 0.0, 0.1667, 0.5332], ["Si", 0.1667, 0.5, 0.4916], ["Si", 0.3333, 0.8333, 0.4916], ["Si", 0.1667, 1.0, 0.4916], ["Si", 0.3333, 0.3333, 0.4916], ["Si", 0.5, 0.6667, 0.4916], ["Si", 0.5, 0.1667, 0.4916], ["Si", 0.6667, 0.5, 0.4916], ["Si", 0.8333, 0.8333, 0.4916], ["Si", 0.6667, 1.0, 0.4916], ["Si", 0.8333, 0.3333, 0.4916], ["Si", 0.0, 0.6667, 0.4916], ["Si", 0.0, 0.1667, 0.4916], ["C", 0.1667, 0.6667, 0.4777], ["C", 0.3333, 0.0, 0.4777], ["C", 0.1667, 0.1667, 0.4777], ["C", 0.3333, 0.5, 0.4777], ["C", 0.5, 0.8333, 0.4777], ["C", 0.5, 0.3333, 0.4777], ["C", 0.6667, 0.6667, 0.4777], ["C", 0.8333, 0.0, 0.4777], ["C", 0.6667, 0.1667, 0.4777], ["C", 0.8333, 0.5, 0.4777], ["C", 0.0, 0.8333, 0.4777], ["C", 0.0, 0.3333, 0.4777], ["Si", 0.1667, 0.6667, 0.4363], ["Si", 0.3333, 0.0, 0.4363], ["Si", 0.1667, 0.1667, 0.4363], ["Si", 0.3333, 0.5, 0.4363], ["Si", 0.5, 0.8333, 0.4363], ["Si", 0.5, 0.3333, 0.4363], ["Si", 0.6667, 0.6667, 0.4363], ["Si", 0.8333, 0.0, 0.4363], ["Si", 0.6667, 0.1667, 0.4363], ["Si", 0.8333, 0.5, 0.4363], ["Si", 0.0, 0.8333, 0.4363], ["Si", 0.0, 0.3333, 0.4363], ["C", 1.0, 0.5, 0.4226], ["C", 0.1667, 0.8333, 0.4226], ["C", 0.0, 0.0, 0.4226], ["C", 0.1667, 0.3333, 0.4226], ["C", 0.3333, 0.6667, 0.4226], ["C", 0.3333, 0.1667, 0.4226], ["C", 0.5, 0.5, 0.4226], ["C", 0.6667, 0.8333, 0.4226], ["C", 0.5, 1.0, 0.4226], ["C", 0.6667, 0.3333, 0.4226], ["C", 0.8333, 0.6667, 0.4226], ["C", 0.8333, 0.1667, 0.4226], ["Si", 1.0, 0.5, 0.3809], ["Si", 0.1667, 0.8333, 0.3809], ["Si", 0.0, 0.0, 0.3809], ["Si", 0.1667, 0.3333, 0.3809], ["Si", 0.3333, 0.6667, 0.3809], ["Si", 0.3333, 0.1667, 0.3809], ["Si", 0.5, 0.5, 0.3809], ["Si", 0.6667, 0.8333, 0.3809], ["Si", 0.5, 1.0, 0.3809], ["Si", 0.6667, 0.3333, 0.3809], ["Si", 0.8333, 0.6667, 0.3809], ["Si", 0.8333, 0.1667, 0.3809], ["C", 0.1667, 0.6667, 0.3671], ["C", 0.3333, 0.0, 0.3671], ["C", 0.1667, 0.1667, 0.3671], ["C", 0.3333, 0.5, 0.3671], ["C", 0.5, 0.8333, 0.3671], ["C", 0.5, 0.3333, 0.3671], ["C", 0.6667, 0.6667, 0.3671], ["C", 0.8333, 0.0, 0.3671], ["C", 0.6667, 0.1667, 0.3671], ["C", 0.8333, 0.5, 0.3671], ["C", 0.0, 0.8333, 0.3671], ["C", 0.0, 0.3333, 0.3671], ["H", 0.1667, 0.6667, 0.3436], ["H", 0.3333, 0.0, 0.3436], ["H", 0.1667, 0.1667, 0.3436], ["H", 0.3333, 0.5, 0.3436], ["H", 0.5, 0.8333, 0.3436], ["H", 0.5, 0.3333, 0.3436], ["H", 0.6667, 0.6667, 0.3436], ["H", 0.8333, 0.0, 0.3436], ["H", 0.6667, 0.1667, 0.3436], ["H", 0.8333, 0.5, 0.3436], ["H", 0.0, 0.8333, 0.3436], ["H", 0.0, 0.3333, 0.3436], ["Si", 0.9931, 0.4946, 0.9999], ["Si", 0.1673, 0.8306, 0.9965], ["Si", 0.9997, 0.0148, 0.9966], ["Si", 0.1802, 0.3426, 0.9993], ["Si", 0.3359, 0.675, 0.0011], ["Si", 0.3359, 0.1643, 0.0004], ["Si", 0.5033, 0.4995, 0.0026], ["Si", 0.6608, 0.8296, 0.0011], ["Si", 0.5008, 0.0015, 0.0024], ["Si", 0.6638, 0.3322, 0.0014], ["Si", 0.8314, 0.6687, 0.9958], ["Si", 0.8286, 0.1654, 0.0014], ["C", 0.1624, 0.6644, 0.0126], ["C", 0.3293, 0.9952, 0.014], ["C", 0.1701, 0.1701, 0.0124], ["C", 0.3385, 0.508, 0.0146], ["C", 0.5008, 0.8367, 0.0156], ["C", 0.4984, 0.3314, 0.0155], ["C", 0.6703, 0.6678, 0.0138], ["C", 0.8306, 0.9984, 0.0134], ["C", 0.6673, 0.1687, 0.0157], ["C", 0.8309, 0.5033, 0.0129], ["C", 0.0008, 0.8396, 0.0085], ["C", 0.0038, 0.3325, 0.0127], ["Si", 0.1657, 0.6664, 0.0547], ["Si", 0.3316, 0.9983, 0.0552], ["Si", 0.1671, 0.1669, 0.0546], ["Si", 0.3338, 0.5015, 0.0556], ["Si", 0.5002, 0.834, 0.0561], ["Si", 0.4995, 0.3325, 0.056], ["Si", 0.6683, 0.6668, 0.0552], ["Si", 0.8329, 0.9991, 0.055], ["Si", 0.6668, 0.167, 0.0561], ["Si", 0.8324, 0.5012, 0.0548], ["Si", 0.0001, 0.8348, 0.0533], ["Si", 0.0013, 0.3332, 0.0548], ["C", 0.1667, 0.5, 0.0691], ["C", 0.3333, 0.8333, 0.0691], ["C", 0.1667, 1.0, 0.0691], ["C", 0.3333, 0.3333, 0.0691], ["C", 0.5, 0.6667, 0.0691], ["C", 0.5, 0.1667, 0.0691], ["C", 0.6667, 0.5, 0.0691], ["C", 0.8333, 0.8333, 0.0691], ["C", 0.6667, 1.0, 0.0691], ["C", 0.8333, 0.3333, 0.0691], ["C", 0.0, 0.6667, 0.0691], ["C", 0.0, 0.1667, 0.0691], ["Si", 0.1667, 0.5, 0.1107], ["Si", 0.3333, 0.8333, 0.1107], ["Si", 0.1667, 1.0, 0.1107], ["Si", 0.3333, 0.3333, 0.1107], ["Si", 0.5, 0.6667, 0.1107], ["Si", 0.5, 0.1667, 0.1107], ["Si", 0.6667, 0.5, 0.1107], ["Si", 0.8333, 0.8333, 0.1107], ["Si", 0.6667, 1.0, 0.1107], ["Si", 0.8333, 0.3333, 0.1107], ["Si", 0.0, 0.6667, 0.1107], ["Si", 0.0, 0.1667, 0.1107], ["C", 0.1667, 0.6667, 0.1245], ["C", 0.3333, 0.0, 0.1245], ["C", 0.1667, 0.1667, 0.1245], ["C", 0.3333, 0.5, 0.1245], ["C", 0.5, 0.8333, 0.1245], ["C", 0.5, 0.3333, 0.1245], ["C", 0.6667, 0.6667, 0.1245], ["C", 0.8333, 0.0, 0.1245], ["C", 0.6667, 0.1667, 0.1245], ["C", 0.8333, 0.5, 0.1245], ["C", 0.0, 0.8333, 0.1245], ["C", 0.0, 0.3333, 0.1245], ["Si", 0.1667, 0.6667, 0.166], ["Si", 0.3333, 0.0, 0.166], ["Si", 0.1667, 0.1667, 0.166], ["Si", 0.3333, 0.5, 0.166], ["Si", 0.5, 0.8333, 0.166], ["Si", 0.5, 0.3333, 0.166], ["Si", 0.6667, 0.6667, 0.166], ["Si", 0.8333, 0.0, 0.166], ["Si", 0.6667, 0.1667, 0.166], ["Si", 0.8333, 0.5, 0.166], ["Si", 0.0, 0.8333, 0.166], ["Si", 0.0, 0.3333, 0.166], ["C", 1.0, 0.5, 0.1797], ["C", 0.1667, 0.8333, 0.1797], ["C", 0.0, 0.0, 0.1797], ["C", 0.1667, 0.3333, 0.1797], ["C", 0.3333, 0.6667, 0.1797], ["C", 0.3333, 0.1667, 0.1797], ["C", 0.5, 0.5, 0.1797], ["C", 0.6667, 0.8333, 0.1797], ["C", 0.5, 1.0, 0.1797], ["C", 0.6667, 0.3333, 0.1797], ["C", 0.8333, 0.6667, 0.1797], ["C", 0.8333, 0.1667, 0.1797], ["Si", 1.0, 0.5, 0.2213], ["Si", 0.1667, 0.8333, 0.2213], ["Si", 0.0, 0.0, 0.2213], ["Si", 0.1667, 0.3333, 0.2213], ["Si", 0.3333, 0.6667, 0.2213], ["Si", 0.3333, 0.1667, 0.2213], ["Si", 0.5, 0.5, 0.2213], ["Si", 0.6667, 0.8333, 0.2213], ["Si", 0.5, 1.0, 0.2213], ["Si", 0.6667, 0.3333, 0.2213], ["Si", 0.8333, 0.6667, 0.2213], ["Si", 0.8333, 0.1667, 0.2213], ["C", 0.1667, 0.6667, 0.2352], ["C", 0.3333, 0.0, 0.2352], ["C", 0.1667, 0.1667, 0.2352], ["C", 0.3333, 0.5, 0.2352], ["C", 0.5, 0.8333, 0.2352], ["C", 0.5, 0.3333, 0.2352], ["C", 0.6667, 0.6667, 0.2352], ["C", 0.8333, 0.0, 0.2352], ["C", 0.6667, 0.1667, 0.2352], ["C", 0.8333, 0.5, 0.2352], ["C", 0.0, 0.8333, 0.2352], ["C", 0.0, 0.3333, 0.2352], ["H", 0.1667, 0.6667, 0.2587], ["H", 0.3333, 0.0, 0.2587], ["H", 0.1667, 0.1667, 0.2587], ["H", 0.3333, 0.5, 0.2587], ["H", 0.5, 0.8333, 0.2587], ["H", 0.5, 0.3333, 0.2587], ["H", 0.6667, 0.6667, 0.2587], ["H", 0.8333, 0.0, 0.2587], ["H", 0.6667, 0.1667, 0.2587], ["H", 0.8333, 0.5, 0.2587], ["H", 0.0, 0.8333, 0.2587], ["H", 0.0, 0.3333, 0.2587], ["O", 0.8186, 0.1565, 0.639], ["O", 0.768, 0.8539, 0.7233], ["O", 0.2686, 0.3797, 0.7683], ["Si", 0.1574, 0.4918, 0.6542], ["O", 0.7914, 0.5974, 0.898], ["O", 0.0637, 0.591, 0.9185], ["Si", 0.3849, 0.31, 0.6599], ["Si", 0.5045, 0.1576, 0.9523], ["O", 0.8492, 0.4627, 0.7562], ["Si", 0.1654, 0.659, 0.7049], ["O", 0.9642, 0.8306, 0.6868], ["O", 0.0164, 0.3172, 0.9297], ["Si", 0.9265, 0.1514, 0.9426], ["Si", 0.5501, 0.2414, 0.7074], ["O", 0.1758, 0.8149, 0.9605], ["O", 0.5146, 0.2567, 0.7414], ["O", 0.6643, 0.9857, 0.814], ["Si", 0.4917, 0.7502, 0.9438], ["Si", 0.2983, 0.4174, 0.8031], ["Si", 0.1747, 0.6297, 0.8173], ["O", 0.3431, 0.165, 0.6392], ["O", 0.4584, 0.4644, 0.8133], ["O", 0.0091, 0.5201, 0.8042], ["Mg", 0.8731, 0.3038, 0.8547], ["O", 0.965, 0.7555, 0.8542], ["Si", 0.7144, 0.9119, 0.9034], ["O", 0.381, 0.3416, 0.9194], ["O", 0.4712, 0.0682, 0.7003], ["O", 0.7043, 0.8751, 0.6417], ["O", 0.0423, 0.2877, 0.8589], ["O", 0.7735, 0.608, 0.7184], ["Si", 0.4308, 0.3613, 0.8855], ["O", 0.2334, 0.7193, 0.7369], ["Si", 0.7888, 0.0224, 0.6618], ["O", 0.2816, 0.2476, 0.8694], ["O", 0.8592, 0.6822, 0.6379], ["O", 0.354, 0.7089, 0.9656], ["O", 0.5045, 0.8612, 0.7261], ["O", 0.7977, 0.3557, 0.9149], ["O", 0.8599, 0.4718, 0.8554], ["O", 0.085, 0.9461, 0.8089], ["O", 0.4954, 0.9921, 0.6381], ["O", 0.0943, 0.2296, 0.7216], ["O", 0.6395, 0.3049, 0.9661], ["O", 0.6886, 0.1722, 0.8708], ["Si", 0.1542, 0.104, 0.7947], ["Si", 0.8284, 0.5958, 0.8628], ["Si", 0.5496, 0.5806, 0.8399], ["O", 0.2433, 0.5215, 0.8142], ["O", 0.5228, 0.1497, 0.918], ["O", 0.2592, 0.8313, 0.6921], ["Si", 0.5889, 0.8831, 0.8429], ["O", 0.4519, 0.889, 0.8559], ["Mg", 0.3473, 0.9818, 0.6611], ["O", 0.5024, 0.0157, 0.9666], ["O", 0.0144, 0.4994, 0.6385], ["O", 0.7315, 0.3418, 0.7043], ["O", 0.9986, 0.8245, 0.7442], ["O", 0.1898, 0.243, 0.818], ["O", 0.492, 0.3176, 0.6855], ["O", 0.7071, 0.0244, 0.6921], ["Si", 0.3732, 0.8958, 0.7214], ["Si", 0.88, 0.7877, 0.7197], ["O", 0.1665, 0.3621, 0.6353], ["O", 0.238, 0.2695, 0.6771], ["Si", 0.9536, 0.4299, 0.931], ["O", 0.3584, 0.1572, 0.9646], ["O", 0.758, 0.7981, 0.916], ["O", 0.8227, 0.6665, 0.959], ["O", 0.2391, 0.9457, 0.8542], ["Mg", 0.8378, 0.3413, 0.6626], ["O", 0.9468, 0.0734, 0.6767], ["Si", 0.6501, 0.2546, 0.8947], ["O", 0.506, 0.4886, 0.9672], ["Si", 0.8354, 0.4989, 0.7223], ["O", 0.8111, 0.2521, 0.7962], ["O", 0.2971, 0.6345, 0.6369], ["O", 0.8451, 0.0655, 0.9136], ["O", 0.6877, 0.3373, 0.6386], ["O", 0.9977, 0.0679, 0.9616], ["O", 0.2691, 0.8324, 0.9025], ["Si", 0.0757, 0.2299, 0.6867], ["O", 0.541, 0.1045, 0.7841], ["O", 0.8128, 0.1559, 0.9657], ["O", 0.329, 0.9756, 0.7473], ["O", 0.7072, 0.9126, 0.868], ["O", 0.0022, 0.9714, 0.6357], ["Si", 0.6839, 0.0892, 0.7869], ["O", 0.6316, 0.8073, 0.9658], ["Si", 0.9888, 0.8296, 0.6522], ["Si", 0.4292, 0.1273, 0.765], ["O", 0.0378, 0.0321, 0.8569], ["O", 0.0203, 0.3603, 0.7592], ["O", 0.9575, 0.4714, 0.9653], ["O", 0.7066, 0.5993, 0.8412], ["O", 0.5566, 0.868, 0.9174], ["O", 0.225, 0.5732, 0.6864], ["O", 0.2376, 0.7704, 0.7979], ["Si", 0.1065, 0.2747, 0.7548], ["O", 0.0473, 0.1207, 0.7722], ["O", 0.5412, 0.7221, 0.8309], ["O", 0.4216, 0.5941, 0.9275], ["O", 0.2259, 0.3663, 0.964], ["O", 0.1881, 0.6719, 0.8521], ["Si", 0.8456, 0.717, 0.924], ["O", 0.1452, 0.8417, 0.6394], ["O", 0.461, 0.4535, 0.6393], ["O", 0.726, 0.0463, 0.7547], ["O", 0.5655, 0.3358, 0.8804], ["O", 0.9892, 0.5684, 0.7044], ["O", 0.0231, 0.3434, 0.6771], ["Mg", 0.1425, 0.8042, 0.7664], ["Si", 0.9226, 0.4021, 0.7796], ["Si", 0.1282, 0.2069, 0.8557], ["O", 0.4696, 0.5162, 0.871], ["Si", 0.3746, 0.4432, 0.9443], ["O", 0.0197, 0.8165, 0.9188], ["Si", 0.0798, 0.9139, 0.8452], ["Si", 0.2881, 0.8326, 0.8668], ["O", 0.3145, 0.1507, 0.7832], ["Si", 0.1357, 0.7633, 0.926], ["Si", 0.6817, 0.9449, 0.7246]]}, "definitions": "The barrier for holes is the channel's valence edge less the insulator's, and that for electrons is the insulator's conduction edge less the channel's. By our own rule, the glass's valence edge passes over one filled level for every 20 anions, which in oxides usually puts it 0.2 to 0.7 eV under the highest, and with nitrogen can put it further. Its conduction edge passes over up to as many empty levels that are spread over fewer than ten atoms.", "run_times": ["r²SCAN and HSE06 on the channel's crystal (8 atoms): 8 s on 16 vCPUs (Intel Xeon).", "melt, quench and vibrations of the glass with PET-MAD, 6 runs (116 atoms): 1,085 to 1,237 s each on 4 vCPUs (Intel Xeon).", "r²SCAN relaxation of the glass in the DFT code, 6 runs (116 atoms): 180 to 485 s each on 16 vCPUs (AMD EPYC, Intel Xeon).", "levels of the glass in the DFT code, once with HSE06 and twice with dielectric-dependent PBE0, 6 runs (116 atoms): 208 to 313 s each on 16 vCPUs (AMD EPYC).", "melt and quench of the insulator on the channel with PET-MAD, 10 runs (290 atoms): 781 to 7,022 s each on 16 vCPUs (AMD EPYC, Intel Xeon).", "r²SCAN relaxation of the stack in the DFT code, 10 runs (386 atoms): 155 to 644 s each on 16 vCPUs (AMD EPYC, Intel Xeon)."]}